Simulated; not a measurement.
{"material": "amorphous Cu₇₂Nb₂₈", "nominal_atomic_percent": {"Cu": 72.0, "Nb": 28.0}, "how_its_cells_were_made": "The learned potential PET-MAD-S 1.6 cooled 6 melts of about 100 atoms (starting temperature 1700 to 1900 K) at 13 to 15 K/ps, with its pressure corrected to DFT's, to 45% of their starting temperature, and then to 300 K in a few ps. VASP, in r²SCAN at one k-point, without spin, then relaxed each glass's atoms and volume at 0 K. So fast a quench leaves more disorder than a real glass has, and the composition may really crystallise or unmix.", "caution": "Some of these results are doubtful; see the notes after them.", "cell": "Number 6 of 6. One cell's values scatter about the glass's.", "atoms_in_the_cell": {"Cu": 72, "Nb": 28}, "structure": {"method": "A learned potential's quench, relaxed in r²SCAN by VASP.", "cubic_cell_side_angstrom": 11.082, "positions_angstrom": {"Cu": [[3.49, 5.15, 5.04], [6.03, 3.4, 7.18], [1.31, 10.38, 4.75], [2.68, 10.3, 6.96], [1.79, 3.48, 8.86], [2.72, 0.2, 9.27], [2.83, 0.82, 3.32], [1.75, 3.68, 6.44], [7.6, 1.74, 10.39], [2.48, 8.36, 8.46], [9.69, 5.46, 3.59], [7.83, 4.29, 10.65], [9.86, 4.73, 0.94], [0.65, 5.32, 2.56], [5.66, 2.87, 9.46], [7.55, 10.31, 9.94], [3.24, 2.36, 10.58], [8.18, 3.24, 8.42], [9.83, 3.03, 10.34], [6.46, 2.74, 2.99], [8.05, 4.29, 6.11], [0.57, 9.57, 0.64], [2.65, 7.46, 4.36], [7.75, 4.74, 2.05], [3.33, 6.39, 0.13], [2.48, 6.5, 6.76], [10.47, 5.36, 9.74], [7.06, 7.0, 1.94], [7.31, 7.93, 5.65], [3.96, 4.5, 9.79], [4.38, 10.32, 1.93], [4.66, 0.59, 6.32], [0.78, 7.48, 10.34], [10.66, 3.12, 7.95], [7.46, 5.92, 4.25], [0.93, 5.77, 5.02], [8.63, 3.24, 4.0], [10.12, 9.59, 2.5], [10.67, 3.12, 2.48], [6.23, 5.96, 6.65], [0.23, 5.52, 7.46], [8.14, 9.12, 1.26], [3.9, 4.1, 1.06], [8.54, 2.52, 1.46], [10.17, 7.52, 8.51], [6.08, 3.16, 0.71], [0.26, 7.83, 3.74], [2.06, 9.44, 2.61], [5.23, 6.82, 4.41], [3.76, 2.07, 8.08], [2.5, 0.33, 0.82], [4.01, 4.72, 7.44], [2.43, 1.35, 5.63], [5.38, 0.67, 3.78], [2.07, 5.93, 9.04], [8.78, 7.85, 3.53], [9.6, 8.96, 10.4], [10.4, 4.08, 5.64], [5.77, 5.74, 0.21], [9.49, 1.04, 8.9], [2.0, 2.66, 1.77], [4.0, 3.22, 3.43], [4.13, 2.9, 5.79], [6.43, 5.12, 8.91], [5.84, 4.3, 4.86], [2.96, 5.47, 2.74], [1.64, 3.51, 4.03], [1.66, 7.31, 1.58], [4.4, 1.71, 1.65], [8.69, 5.61, 8.05], [6.6, 2.01, 5.31], [5.45, 5.14, 2.63]], "Nb": [[4.33, 7.71, 2.18], [9.64, 6.92, 5.89], [5.82, 8.65, 0.08], [10.11, 7.2, 1.33], [8.91, 1.56, 6.3], [4.94, 9.88, 8.43], [9.8, 9.86, 5.06], [4.56, 8.11, 6.51], [9.58, 0.29, 0.38], [7.05, 7.97, 8.36], [6.77, 0.36, 1.46], [9.05, 9.82, 7.67], [3.1, 9.08, 10.94], [0.4, 0.54, 7.15], [10.93, 1.62, 4.74], [8.19, 6.87, 10.48], [8.44, 0.6, 3.37], [1.38, 4.61, 0.15], [6.43, 9.16, 3.38], [4.65, 6.97, 8.99], [6.86, 0.91, 7.95], [0.74, 1.54, 10.46], [0.33, 0.66, 2.38], [0.72, 8.46, 6.49], [0.44, 10.04, 9.09], [6.88, 10.4, 5.78], [3.89, 9.76, 4.57], [5.09, 0.4, 10.47]]}}, "density": {"method": "The volume that VASP's r²SCAN gave after the learned potential's quench.", "known_error": "Against 31 measured amorphous metals it was 3% high on average, and its root-mean-square error in a change was 9%.", "g_per_cm3": 8.76}, "resistivity": {"method": "Calculated by the Kubo–Greenwood formula, in r²SCAN without spin, by our plane-wave PAW DFT code, at 500 eV on a shifted 3×3×3 mesh. The formula's delta function is broadened to a half-width of 0.1 eV at 1/e of its height. The conductivity is averaged over the axes. The structure is VASP's relaxed one, with no thermal motion, so the temperature enters only by the Fermi function. Spin–orbit coupling, localisation beyond the cell, and a real sample's impurities, voids and surfaces are left out.", "known_error": "It narrowly missed our bar on 93 measured amorphous metals with under 40% of Mn, Fe and Co. It was about 10% low on average, and the root-mean-square error of the logarithm was 26% (32% among films), against 53% for one constant. By a split made afterwards, the 71 that are based on transition metals give 21% against 28%, with 83% of clearly different pairs in the right order, where our bar is 85%. All ten that measure over 300 µΩ cm came out at 0.4 to 0.7 of that. Only one of the 93 held nitrogen, and none was a boride or phosphide of an early transition metal.", "at_300_k_microohm_cm": 127.0, "at_other_broadenings_microohm_cm": {"0.05 eV": 135.0, "0.2 eV": 124.0, "0.4 eV": 124.0}, "notes_on_the_results": {"cautions": ["Among the checked alloys that were calculated at 100 to 200 µΩ cm, one constant did as well as this method (22%), so a small difference from another such alloy may not be real."]}}, "density_of_states": {"method": "Our sums over the same levels, in r²SCAN without spin, by our plane-wave PAW DFT code, each broadened by exp(−x²/s²) with s = 0.15 eV, and counting both spins.", "known_error": "It wasn't checked against measurements. A measured Sommerfeld coefficient is larger than the bare one, by the electrons' coupling to vibrations and spins.", "at_the_fermi_level_per_ev_and_atom": 0.55}, "notes_on_the_results": {"caution": ["Some or all of this alloy's cells have partly unmixed, into domains about as wide as a cell. So the values can depend on the cell's size, and needn't be a uniform glass's."]}, "run_times": ["r²SCAN ground state and Kubo–Greenwood sums in our DFT code (100 atoms): 247 s on 16 vCPUs (AMD EPYC)."]}